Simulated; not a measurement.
{"material": "amorphous La₅₃Ti₃₅Y₁₂ oxide", "nominal_atomic_percent": {"La": 19.81, "O": 62.62, "Ti": 13.08, "Y": 4.49}, "how_its_cells_were_made": "The learned potential PET-MAD-S 1.6 cooled 6 melts of about 99 atoms (starting temperature 3900 to 4400 K) at 85 to 97 K/ps, with its pressure corrected to DFT's, to 45% of their starting temperature, and then to 300 K in a few ps. VASP, in r²SCAN+rVV10 without spin, then relaxed each glass's atoms and volume at 0 K. Springs kept the hot anions from pairing. So fast a quench leaves more disorder than a real glass has, and the composition may really crystallise or unmix.", "cells": 6, "density": {"method": "The volume that VASP's r²SCAN+rVV10 gave after the learned potential's quench.", "known_error": "It was 4% from the measured density (root mean square) in 45 oxide glasses and dense films.", "g_per_cm3": 5.42}, "thermal_conductivity": {"method": "Calculated by the harmonic theory of Allen and Feldman, in r²SCAN+rVV10 without spin, by our plane-wave PAW DFT code. That relaxed each cell's atoms again at its volume, to 0.003 eV/Å, and found its force constants by perturbation theory, at 500 eV and Γ. They were interpolated to 4×4×4 wavevectors, with the long-ranged forces of the Born charges. A mode's diffusivity sums its couplings to the others by the heat flux, and we gave that sum's delta function a Gaussian's standard deviation of 0.95 to 1 meV, which is four spacings of the lower half of the modes. The modes have Bose–Einstein statistics, and the structure is frozen at every temperature. Anharmonicity, the long free paths of sound waves, any electrons' heat and a film's interfaces are left out.", "known_error": "It usually reads low, and it failed its check on films. For about 55 bulk oxide glasses at room temperature, it gave a median 0.8 of the measured value, and 0.65 to 1.1 for eight in ten. About a quarter of those were measured as diffusivities, which we multiplied by our own heat capacities. For 19 oxide and nitride films the median was 0.8 too, but that range was 0.5 to 1.6, and it predicted the changes between one laboratory's films no better than assuming none. In–Zn and In–Ga–Zn oxides read 0.45 to 0.75, and no oxide of Hf or Zr could be checked. Other temperatures are nearly unchecked, and the cold values can be much lower still, as Si₃N₄'s was at 100 K.", "numerical_tests": "In tests on three to fourteen oxide cells each, other k-points, a higher cutoff or HSE06 moved the value at 300 K by under 2%. Twice the atoms moved Al₂O₃'s by 2%, and SiO₂'s by −1 ± 8%. VASP's force constants, with our own sum, agreed within 3% in two cells.", "cautions": ["Some of these results are doubtful; see the notes after them."], "at_300_k_w_per_m_k": 0.773, "its_standard_error_over_the_cells": 0.007, "by_cell_at_300_k_w_per_m_k": {"1": 0.775, "2": 0.783, "3": 0.785, "4": 0.776, "5": 0.781, "6": 0.738}, "thermal_diffusivity_at_300_k_mm2_per_s": 0.344, "by_temperature_w_per_m_k": {"100 K": 0.405, "150 K": 0.548, "200 K": 0.651, "250 K": 0.723, "300 K": 0.773, "400 K": 0.835, "500 K": 0.869, "600 K": 0.889}, "notes_on_the_results": {"cautions": ["In cells 1, 2, 3 and 4, some interpolated modes away from Γ are imaginary, and are left out.", "In cell 4, halving or doubling the Gaussian changes the value at 100 K by 10%."]}}, "minimum_thermal_conductivity": {"method": "Cahill and Pohl's formula, for comparison, with the speeds of sound from Voigt's averages of VASP's r²SCAN+rVV10 elastic constants. For those a learned potential proposed how the ions follow a strain.", "known_error": "For about 75 oxides and nitrides, the value at 300 K was a median 1.0 times the measured one, and 0.7 to 1.6 for eight in ten. Such cells' Young's moduli average about a fifth under the measured ones, so the speeds are probably a tenth low.", "longitudinal_and_transverse_speeds_km_per_s": [5.0, 2.53], "at_300_k_w_per_m_k": 0.85, "at_high_temperature_w_per_m_k": 0.94}, "thermodynamics": {"method": "Our harmonic sums over the same r²SCAN+rVV10 modes of our DFT code, at constant volume.", "known_error": "They weren't checked against measurements. They leave out anharmonicity, expansion, the glass transition and the configurational entropy.", "heat_capacity_j_per_g_k": {"100 K": 0.189, "150 K": 0.276, "200 K": 0.339, "250 K": 0.383, "300 K": 0.415, "400 K": 0.454, "500 K": 0.475, "600 K": 0.488}, "vibrational_entropy_at_300_k_j_per_k_and_mole_of_atoms": 22.4, "zero_point_energy_mev_per_atom": 60.5}, "vibrations": {"method": "Our sums over the same harmonic r²SCAN+rVV10 modes and Allen–Feldman diffusivities of our DFT code, with the cells pooled. A participation ratio is 1 where all atoms share a mode's energy equally.", "known_error": "They weren't checked against measurements. In four cells of various glasses, VASP's wavenumbers agreed within about 5 cm⁻¹ (root mean square). So small a cell describes the lowest band poorly, and overstates a localised mode's participation ratio.", "columns": ["per cent of the modes", "their mean diffusivity in mm²/s", "per cent of the conductivity at 300 K", "their mean participation ratio at Γ", "per cent of the infrared intensity at Γ, by the Born charges of every cell"], "by_wavenumber_per_cm": {"0 to 50": [2.4, 0.824, 7.3, 0.16, 0.4], "50 to 100": [9.1, 0.495, 16.3, 0.22, 1.4], "100 to 150": [11.0, 0.389, 15.2, 0.29, 3.7], "150 to 200": [9.9, 0.321, 10.9, 0.4, 7.1], "200 to 250": [9.5, 0.267, 8.5, 0.42, 8.8], "250 to 300": [9.3, 0.263, 7.7, 0.39, 10.5], "300 to 350": [8.7, 0.279, 7.3, 0.36, 10.2], "350 to 400": [8.1, 0.298, 6.8, 0.36, 11.1], "400 to 450": [6.8, 0.292, 5.2, 0.34, 8.1], "450 to 500": [5.8, 0.315, 4.4, 0.3, 7.6], "500 to 550": [4.2, 0.333, 3.1, 0.27, 6.5], "550 to 600": [3.5, 0.342, 2.4, 0.24, 6.5], "600 to 650": [2.9, 0.356, 1.9, 0.22, 6.8], "650 to 700": [2.7, 0.33, 1.4, 0.2, 4.9], "700 to 750": [2.9, 0.255, 1.1, 0.18, 3.5], "750 to 800": [2.3, 0.148, 0.4, 0.1, 2.1], "800 to 850": [0.8, 0.108, 0.1, 0.06, 0.7], "850 to 900": [0.1, 0.015, 0.0, 0.03, 0.1]}}, "dielectric_response": {"method": "Perturbation theory in r²SCAN+rVV10 by our DFT code, on a shifted 2×2×2 mesh, with the ions' part from the harmonic modes at Γ. One soft mode can dominate that part in a cell, so these are medians over every cell.", "known_error": "These weren't themselves checked against measurements. In 356 oxide cells both constants were a median 2% above those of a method in VASP, whose static constant erred by about 25% against measured oxides. That one was 1.6 to 1.8 times too high for five of nine films with much La or Zr, and only 0.4 to 0.6 of the four highest measured constants, those of Nb₂O₅, SrTa₂O₆, LaLuO₃ and a bismuth borate.", "electronic_dielectric_constant": 4.36, "static_dielectric_constant": 24.8, "mean_born_charges_e": {"La": 4.21, "O": -2.51, "Ti": 4.3, "Y": 3.88}}, "run_times": ["r²SCAN+rVV10 relaxation, perturbation theory with a field and Allen–Feldman sums in our DFT code, 6 runs (99 atoms): 584 to 735 s each on 16 vCPUs (AMD EPYC)."]}